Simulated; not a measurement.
{"formula": "LiN3", "space_group": "C2/m", "property": "the elastic constants, and the bulk, shear and Young's moduli", "method": {"name": "small strains, starting from the crystal as relaxed in vdW-DF2", "program": "VASP 6.6.1", "run_in": "vdW-DF2", "as_run": ["VASP strained the relaxed crystal, in vdW-DF2."], "by_quantity": ["elastic constant C₁₁, elastic constant C₁₂, elastic constant C₁₃, elastic constant C₃₃, elastic constant C₄₄, elastic constant C₆₆: vdW-DF2; from a calculation that gave no moduli"], "in_general": "The cell is strained slightly along each independent direction, its atoms are relaxed, and the elastic constants are read from the stresses, in the ground state's own method and magnetic order. The moduli are Hill's means for a dense polycrystal at 0 K. They say how a perfect crystal gives at first, and nothing of when it yields or breaks. Our DFT code, VASP or ABINIT gives the forces and stresses, and our own scripts fit the constants to them. Outside our DFT code they also relax the atoms, and they correct VASP's stress for its cutoff."}, "notes": ["VASP strained the relaxed crystal, in vdW-DF2."], "caution": "Some of these results are doubtful; see the notes after them.", "structure": {"cell": {"a": 5.654, "b": 3.346, "c": 4.984, "beta": 106.68}, "sites": [["Li", "2a", 0, 0, 0], ["N", "2d", 0, 0.5, 0.5], ["N", "4i", 0.3911, 0, 0.2583]], "relaxed_in": "vdW-DF2", "starting_structure": "a calculated one from the Materials Project"}, "values": {"bulk_modulus_in_GPa": null, "shear_modulus_in_GPa": null, "Young's_modulus_in_GPa": null}, "notes_on_the_results": {"notes": ["Elastic constants in GPa (atoms relaxed under strains of about 1%, x along a and y in the plane of a and b): C₁₁ = 65.2, C₁₂ = 22.3, C₁₃ = 13.1, C₂₂ = 54.0, C₂₃ = 22.2, C₃₃ = 145, C₄₄ = 0.1, C₅₅ = 16.5, C₆₆ = 15.5, C₁₅ = 6.3, C₂₅ = 2.7, C₃₅ = 24.4, C₄₆ = −5.6.", "The crystal is mechanically unstable, and has no moduli: a strain in the proportions ε₄ = 1, ε₆ = 0.3 lowers its energy. That strain's stiffness is so near zero that a small error could reverse this."], "on_the_method": {"caveats": ["The crystal is mechanically unstable, and has no moduli: a strain in the proportions ε₄ = 1, ε₆ = 0.3 lowers its energy. That strain's stiffness is so near zero that a small error could reverse this."]}}, "run_times": {"this_calculation": ["The learned potential PET-OMat, finite-difference Hessian to precondition DFT's relaxation, 9 runs (4 atoms): 9 to 14 s each on 4 vCPUs (Intel Xeon), summing to 1.9 min.", "VASP, vdW-DF2 relaxation in a fixed cell for the elastic constants, 9 runs (4 atoms, 405 k-points): from 30 s (2 steps) to 2.0 min (5 steps) on 16 vCPUs, summing to 11 min.", "Together these used 3.1 vCPU-hours."]}}